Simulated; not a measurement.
{"formula": "NbNiP", "space_group": "Pnma", "property": "dilute substitutional solute", "of": {"solute": "Si"}, "method": {"name": "r²SCAN supercell, relaxed in a fixed cell and corrected for its strain", "program": "dft", "known_error": "In pure non-magnetic metals, plain r²SCAN missed 22 measured heats of solution by 0.13 eV on average and up to 0.5, 32 changes of volume by 0.6 Å³ and up to 3.8, with transition metals' the worst, and 18 bindings with a vacancy by 0.07 eV and up to 0.2, and all three heats at saturation were 0.3 to 0.7 eV too high; no compound was checked."}, "notes": ["One atom of Si took the place of one of P or Nb or Ni in a supercell of 48 atoms that repeats every 9.3 Å, and the atoms were relaxed in the fixed cell. Each of three unlike sites was calculated."], "values": {"replaces": "P", "heat_of_solution_from_its_element_eV": -1.19, "chemical_potential_of_the_replaced_atom_for_that_heat_from_its_element_eV": -1.51, "heat_of_solution_at_saturation_eV": -0.15, "change_of_volume_Å3_per_solute_atom": 1.5}, "structure": {"cell": {"a": 6.115, "b": 3.577, "c": 7.057}, "sites": [["Nb", "4c", 0.0209, 0.25, 0.1667], ["Ni", "4c", 0.1508, 0.25, 0.5684], ["P", "4c", 0.2842, 0.25, 0.8791]], "relaxed_in": "r²SCAN", "starting_structure": "a calculated one from the Materials Project"}, "ground_state": {"method": "r²SCAN", "program": "dft", "energy_above_hull_meV_per_atom": 0, "magnetic_order": "none"}, "notes_on_the_results": {"notes": ["Its heat of solution on P is −1.19 eV, counted from Si (space group Fd-3m), so dissolving it gives off heat. That is for the growth of the host that favours the solute most, with a chemical potential, counted from the element at 0 K, of −1.51 eV for P, in equilibrium with solid Nb₅Ni₄P₄ from the Materials Project and solid NbNi₄P₂ from Alexandria. The heat would be 2.00 eV on Nb and 2.51 eV on Ni, in the growth that favours each. So those differences needn't be site preferences. The Si prefers the site of P to that of Nb by 3.73 eV where the host is grown poorest in P, the site of P to that of Nb by 2.26 eV where it is poorest in Nb, and the site of P to that of Ni by 3.31 eV where it is poorest in Ni. At saturation the heat on P is −0.15 eV, with chemical potentials, counted from the elements at 0 K, of −0.74 eV for Si and −1.21 eV for P, in equilibrium with solid NbNiSi from the Materials Project. With little or no cost even then, it may dissolve far beyond the dilute limit, or form a compound that isn't listed.", "With the Si on P, relaxing moves the nearest atoms: 4 Ni by 0.03 Å outwards on average; 5 Nb by 0.01 Å outwards on average. The Si ends 0.03 Å off the site, and as nearest neighbours has 4 Ni at 2.29 to 2.38 Å and 5 Nb at 2.61 to 2.64 Å. By the cell's stress and the host's bulk modulus, each atom of Si would swell the crystal by 1.5 Å³, or 12% of a mean atom's volume. This state has no moments, and no run started with one on the solute.", "On Nb the Si would change the volume by +2.4 Å³, ends 0.54 Å off the site, and has 3 P at 2.33 to 2.65 Å, 2 Ni at 2.39 Å and 2 Nb at 2.76 Å. On Ni it would change the volume by +3.0 Å³, and has 4 P at 2.39 to 2.53 Å, 2 Ni at 2.66 Å and 5 Nb at 2.67 to 2.81 Å.", "No site between the atoms was calculated. Each cell was relaxed again after the Si had been pushed 0.3 Å off its place, so that no symmetry could hold it. That gained no more than 0.02 eV. A lower form may still have been missed. Zero-point motion and the entropy of vibrations are left out."]}, "run_times": {"this_property": ["Choice of a supercell: 2 s on 16 vCPUs (AMD EPYC).", "r²SCAN single point, 9 runs: from 8 s (12 atoms, 864 k-points) to 1.9 min (48 atoms, 6×6×6 k-mesh) on 16 vCPUs (AMD EPYC), summing to 7.8 min.", "r²SCAN relaxation in a fixed cell, 9 runs (48 atoms, 3×3×3 k-mesh): from 34 s (5 steps) to 65 s (6 steps) on 16 vCPUs (AMD EPYC), summing to 6.6 min.", "Together these used 3.8 vCPU-hours.", "Its runs, timed or not, include those on the perfect crystal, but not any shared ones behind its elements' energies and its competing phases."]}}